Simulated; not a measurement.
{"formula": "Cs2YF5", "space_group": "P4/mmm", "property": "effective masses", "method": {"name": "r²SCAN without spin–orbit coupling or phonons, as the bare bands' conductivity masses, averaged over each edge's carriers at 300 K", "program": "The DFT code and BoltzTraP2 26.3.1", "known_error": "We have no test on bands as narrow as its holes', whose masses depend strongly on the functional, and whose real carriers often hop as small polarons, while in our tests the electrons' masses of 12 semiconductors were 8% off HSE06's."}, "notes": ["A carrier's mass is the harmonic mean over directions.", "The distance to the next band is the least at one k-point, among the states within 0.1 eV of the edge.", "The remaining notes are on the crystal's structure and ground state.", "The gap of a halide in r²SCAN is typically 25 to 35% too narrow, by our tests."], "caution": "Some of these results are doubtful; see the notes after them.", "values": {"electron_mass_mₑ": 0.57, "electron_masses_by_direction_mₑ": {"in the ab plane": 0.53, "along c": 0.69}, "electron_density_of_states_mass_mₑ": 0.57, "effective_density_of_conduction_states_at_300_K_per_cm3": 1.1e+19, "conduction_bottom_at": "Γ", "distance_to_the_next_conduction_band_eV": 1.2, "hole_mass_mₑ": 29, "hole_masses_by_direction_mₑ": {"in the ab plane": 24, "along c": 45}, "hole_density_of_states_mass_mₑ": 28, "effective_density_of_valence_states_at_300_K_per_cm3": 3.7e+21, "valence_top_at": "Z", "distance_to_the_next_valence_band_eV": 0.0}, "structure": {"cell": {"a": 6.805, "c": 4.363}, "sites": [["Cs", "2e", 0, 0.5, 0.5], ["Y", "1a", 0, 0, 0], ["F", "1b", 0, 0, 0.5], ["F", "4j", 0.2228, 0.2228, 0]], "relaxed_in": "r²SCAN", "starting_structure": "a calculated one, made by putting other elements into a structure from the Materials Project or the Crystallography Open Database and relaxing it with the learned potential PET-OMat"}, "ground_state": {"method": "r²SCAN", "program": "dft", "energy_above_hull_meV_per_atom": 58, "magnetic_order": "none"}, "notes_on_the_results": {"notes": ["HSE06 puts the valence top at M, so the holes' masses may differ from these."]}, "run_times": {"this_property": ["r²SCAN single point with band energies, 2 runs (8 atoms, 48 k-points): 10 s (bands at 36 k-points) and 14 s (bands at 50 k-points) on 4 vCPUs (Intel Xeon).", "r²SCAN single point with band energies, 3 runs (8 atoms, 48 k-points): from 7 s (bands at 161 k-points) to 33 s (bands at 320 k-points) on 16 vCPUs (Intel Xeon), summing to 47 s.", "BoltzTraP2, band interpolation and Boltzmann transport (8 atoms, 10 bands, 211 irreducible k-points): 4 s on 4 vCPUs (AMD EPYC).", "Together these used 14 vCPU-minutes."]}}